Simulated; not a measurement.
{"formula": "CaPd2Au5", "space_group": "Pbam", "property": "electric field gradients and quadrupole couplings", "method": {"name": "r²SCAN", "program": "our DFT code", "known_error": "These runs use's own PAW data, which differ from the ground state's."}, "notes": ["The gradients are for atoms at rest. Vzz is the tensor's principal value of largest size. A coupling is the size of eQVzz/h, for the isotope's tabulated quadrupole moment Q (Stone, IAEA, INDC(NDS)-0833, 2021). A site's number counts its element's sites in the structure's order.", "Spin–orbit coupling is left out, which can move the gradients at and beside Au. In our tests it moved some heavy elements' by next to nothing, and Bi's in Bi₂Se₃ by over half."], "caution": "Some of these results are doubtful; see the notes after them.", "values": {"sites": {"Ca": {"Vzz_1e21_V_per_m2": 0.83, "asymmetry": 0.62, "isotope": "43Ca", "quadrupole_coupling_size_MHz": 0.819, "highest_NQR_line_MHz": 0.168}, "Pd": {"Vzz_1e21_V_per_m2": -2.72, "asymmetry": 0.4, "isotope": "105Pd", "quadrupole_coupling_size_MHz": 43.4, "highest_NQR_line_MHz": 12.7}, "Au1": {"Vzz_1e21_V_per_m2": 20.6, "asymmetry": 0.29, "Vzz_axis": "towards a neighbouring Ca", "isotope": "197Au", "quadrupole_coupling_size_MHz": 272, "highest_NQR_line_MHz": 138}, "Au2": {"Vzz_1e21_V_per_m2": 10.1, "asymmetry": 0.04, "Vzz_axis": "along its bonds to Au and Ca", "isotope": "197Au", "quadrupole_coupling_size_MHz": 133, "highest_NQR_line_MHz": 66.5}, "Au3": {"Vzz_1e21_V_per_m2": -8.91, "asymmetry": 0.57, "Vzz_axis": "at 46° to its shortest bond (to Pd)", "isotope": "197Au", "quadrupole_coupling_size_MHz": 118, "highest_NQR_line_MHz": 62.0}}}, "structure": {"cell": {"a": 5.832, "b": 11.689, "c": 4.148}, "sites": [["Ca", "2a", 0, 0, 0], ["Pd", "4h", 0.2416, 0.3735, 0.5], ["Au", "2c", 0, 0.5, 0], ["Au", "4g", 0.0011, 0.7507, 0], ["Au", "4h", 0.2453, 0.6285, 0.5]], "relaxed_in": "r²SCAN", "starting_structure": "a calculated one from the Alexandria database"}, "ground_state": {"method": "r²SCAN", "program": "our DFT code", "energy_above_hull_meV_per_atom": 51, "magnetic_order": "none"}, "notes_on_the_results": {"notes": ["By Löwdin's projections in our DFT code, Au1's d orbitals hold 9.73 electrons, and dxy + dx²−y² − (dxz + dyz)/2 − dz² is +0.04, with z along the axis of Vzz; Au2's d orbitals hold 9.76 electrons, and dxy + dx²−y² − (dxz + dyz)/2 − dz² is +0.01, with z along the axis of Vzz; Au3's d orbitals hold 9.73 electrons, and dxy + dx²−y² − (dxz + dyz)/2 − dz² is 0.00, with z along the axis of Vzz. These counts move charge from anions to cations, so they compare only between sites with like neighbours, and to about 0.03 electron. A positive imbalance makes Vzz more positive, but uneven p orbitals, which aren't counted, often outweigh it.", "The gradient at Pd is what is left of large parts that cancel. In our repeats of gradients over 0.3 × 10²¹ V/m² that passed our other checks, our DFT code's and VASP's sizes differed by over a quarter at 3 of 36 sites of Pd.", "The gradient at Au1, Au2 and Au3 is less sure than the known error says. Those of linear gold(I) were 11 to 38% too small, and those of square-planar gold(III) up to 1.9 mm/s off, most of all where the measured one is near zero.", "At Ca and Pd, a coarser mesh of k-points may change the gradient by up to a quarter, or by 0.04 × 10²¹ V/m² where it is small."]}, "run_times": {"this_property": ["Our DFT code, r²SCAN single point with electric field gradients (16 atoms, 640 k-points): 4.5 min on 4 vCPUs (Intel Xeon).", "Our DFT code, r²SCAN single point with electric field gradients on a coarser k-mesh as a check (16 atoms, 288 k-points): 1.8 min on 4 vCPUs (Intel Xeon).", "Our DFT code, r²SCAN single point (16 atoms, 288 k-points): 28 s on 16 vCPUs (Intel Xeon).", "Together these used 32 vCPU-minutes."]}}